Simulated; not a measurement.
{"formula": "Co6NiP4", "space_group": "P-6m2", "property": "altermagnetism and spin splitting", "method": {"name": "r²SCAN", "program": "dft", "known_error": "Its classing of a given order agreed with a second analysis for all 137 antiferromagnets in our tests, so it is as sure as the calculated order and structure."}, "notes": ["The remaining notes are on the crystal's structure and ground state.", "r²SCAN puts the magnetic metals Cr, Fe and Co too low in energy beside many of their compounds, so one that has been made can seem unstable, most of all where that element is among its competing phases.", "r²SCAN can give a metal moments that are too large, or that the real one lacks, and can choose the wrong order."], "caution": "The crystal's structure or ground state is in some doubt; see the notes after the results.", "values": {"is_altermagnet": false, "largest_spin_moment_within_a_sphere_μB": 0.58}, "structure": {"cell": {"a": 6.524, "c": 3.205}, "sites": [["Co", "3j", 0.5367, 0.4633, 0], ["Co", "3k", 0.197, 0.803, 0.5], ["Ni", "1a", 0, 0, 0], ["P", "1c", "1/3", "2/3", 0], ["P", "3k", 0.8223, 0.1777, 0.5]], "relaxed_in": "r²SCAN", "starting_structure": "a calculated one from the Alexandria database"}, "ground_state": {"method": "r²SCAN", "program": "dft", "energy_above_hull_meV_per_atom": 44, "magnetic_order": "antiferromagnetic", "kind_of_order_is_decided_in_this_method": false}, "notes_on_the_results": {"notes": ["In the calculated order, spins are parallel out to 2.54 Å, and opposed in all of the Co1–Co1 pairs at 3.20 Å and in 2/3 at 3.98 Å. An element's sites are numbered as they come in the structure. The real crystal's pattern can be another.", "It isn't an altermagnet, since a translation takes one spin's atoms to the other's, which makes the two spins' bands the same at every k-point. None of the orders that were searched is one.", "The remaining notes are on the crystal's structure and ground state.", "The magnetic order is undecided, since the lowest states are too close to rank with confidence."]}}